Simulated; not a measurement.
{"formula": "C13H15Cl4NO4", "space_group": "P2_1", "property": "relaxed structure and formation energy", "method": {"name": "r²SCAN+rVV10", "program": "dft", "known_error": "On molecular and organic crystals with hydrogen in our tests, none with a Hubbard U, it put 14 formation energies 0.1 eV per atom below their measured enthalpies, and made volumes 5% too small, on average. Its competing phases and elements may have used any of our builds. Put on one zero, their energies agreed within 0.13 meV per atom in nine of ten, but about one magnetic run in fifty ended in another state."}, "notes": ["The hull is built from a list of measured and predicted phases of these elements, in the same method. Most of those were relaxed by a learned potential and then loosely by DFT, which in a few left the potential's cell as it was.", "The formation energy leaves out zero-point energy, which matters with so much hydrogen, and in our tests those of compounds rich in N–H bonds lay 0.06 to 0.19 eV per atom below their measured enthalpies.", "The cohesive energy is relative to free atoms, and not to free molecules.", "An organic compound can lie far above the hull and still keep, since its bonds change only over high barriers.", "The groups are judged by their atoms' distances, and leave out bonds to metals.", "A label such as C1 counts that element's sites, in the structure's order.", "The formation energy is relative to graphite, H₂ molecules, O₂ molecules, N₂ molecules and Cl₂ molecules.", "Our list of phases has no other structure of this formula, so none was compared.", "In a crystal of molecules, the gap in r²SCAN+rVV10 was typically 35 to 45% narrower than by G₀W₀ in our tests."], "values": {"formation_energy_eV_per_atom": -0.35, "energy_above_hull_meV_per_atom": 245, "cohesive_energy_eV_per_atom": 4.59, "band_gap_eV": 3.72, "gap_is_direct": false, "least_direct_gap_eV": 3.74, "density_g_per_cm3": 1.63, "volume_Å3_per_atom": 10.78, "magnetic_order": "none", "covalent_groups_of_non_metals_per_formula_unit": {"C9H3Cl4O4": 1, "C4H12N": 1}, "dimensions_of_bonding": 0, "is_polar": true, "nearest_neighbours_Å": {"H–N": 1.04, "C–H": 1.08, "C–O": 1.21, "C–C": 1.39, "C–N": 1.51, "C–Cl": 1.71}, "neighbours": {"C1, C2, C5 and C8": "2 C at 1.39 to 1.40 Å (120 to 121° apart) and 1 Cl at 1.71 to 1.73 Å", "C3 and C12": "2 O at 1.21 to 1.33 Å (125 to 127° apart) and 1 C at 1.50 to 1.52 Å", "C4 and C6": "3 C at 1.39 to 1.52 Å", "C7": "1 N at 1.51 Å and 3 C at 1.52 Å", "C9, C10 and C11": "3 H at 1.09 Å and 1 C at 1.52 Å", "C13": "3 H (1 at 1.08 and 2 at 1.09 Å) and 1 O at 1.44 Å", "H1 and H2": "1 N at 1.04 to 1.05 Å, facing 1 O at 1.76 to 1.81 Å (N–H···O 166 to 167°)", "H3": "1 N at 1.04 Å, facing 1 O at 1.75 Å (N–H···O 165°)", "H4, H5, H6, H7, H8, H9, H10, H11, H12, H13, H14 and H15": "1 C at 1.08 to 1.09 Å", "O1, O2 and O4": "1 C at 1.21 to 1.26 Å", "O3": "2 C at 1.33 and 1.44 Å (115° apart)", "N": "3 H (2 at 1.04 and 1 at 1.05 Å) and 1 C at 1.51 Å", "Cl1, Cl2, Cl3 and Cl4": "1 C at 1.71 to 1.73 Å"}, "lowest_mixture_of_other_formulas": [{"formula": "C", "share_of_atoms": 0.351}, {"formula": "(H3O)Cl", "space_group": "R3m", "share_of_atoms": 0.338, "formation_energy_eV_per_atom": -0.969, "structure_is_from": "the Materials Project"}, {"formula": "NH4Cl", "space_group": "P-43m", "share_of_atoms": 0.162, "formation_energy_eV_per_atom": -0.706, "structure_is_from": "the Materials Project"}, {"formula": "(H3O)Cl·2H2O", "space_group": "Cc", "share_of_atoms": 0.149, "formation_energy_eV_per_atom": -1.036, "structure_is_from": "the Materials Project"}], "energy_above_that_mixture_meV_per_atom": 245}, "structure": {"cell": {"a": 8.811, "b": 6.351, "c": 14.279, "beta": 93.1}, "sites": [["C", "2a", 0.0026, -0.0169, 0.3001], ["C", "2a", 0.0303, 0.3385, 0.6301], ["C", "2a", 0.072, 0.7778, 0.8131], ["C", "2a", 0.1043, 0.6311, 0.7323], ["C", "2a", 0.1714, 0.3461, 0.5901], ["C", "2a", 0.244, 0.6415, 0.6905], ["C", "2a", 0.254, 0.259, 0.9738], ["C", "2a", 0.277, 0.5, 0.6195], ["C", "2a", 0.2812, 0.4281, 0.0485], ["C", "2a", 0.2847, 0.0405, 0.0138], ["C", "2a", 0.3471, 0.2972, 0.8888], ["C", "2a", 0.363, 0.7897, 0.7304], ["C", "2a", 0.4479, 0.5331, 0.3035], ["H", "2a", 0.0222, 0.2499, 0.9973], ["H", "2a", 0.0661, 0.1524, 0.8898], ["H", "2a", 0.0665, 0.4175, 0.9112], ["H", "2a", 0.2065, 0.0035, 0.0682], ["H", "2a", 0.208, 0.4032, 0.107], ["H", "2a", 0.2592, 0.5845, 0.019], ["H", "2a", 0.2753, 0.9213, 0.9588], ["H", "2a", 0.3085, 0.1931, 0.8315], ["H", "2a", 0.3392, 0.4607, 0.8658], ["H", "2a", 0.3566, 0.4242, 0.2824], ["H", "2a", 0.3989, 0.4205, 0.0762], ["H", "2a", 0.3999, 0.0374, 0.0458], ["H", "2a", 0.4188, 0.624, 0.3642], ["H", "2a", 0.466, 0.2614, 0.9072], ["H", "2a", 0.4717, 0.6358, 0.2451], ["O", "2a", 0.0506, 0.6879, 0.8901], ["O", "2a", 0.0709, 0.9703, 0.7971], ["O", "2a", 0.4179, 0.9155, 0.6663], ["O", "2a", 0.4056, 0.7882, 0.8125], ["N", "2a", 0.0886, 0.2694, 0.9402], ["Cl", "2a", 0.1008, 0.6553, 0.4073], ["Cl", "2a", 0.1817, -0.0178, 0.2566], ["Cl", "2a", 0.2109, 0.1734, 0.5027], ["Cl", "2a", 0.4493, 0.5085, 0.5682]], "relaxed_in": "r²SCAN+rVV10", "before_relaxation": {"source": "a measured one from the Crystallography Open Database", "space_group": "P2_1", "cell": {"a": 9.019, "b": 6.508, "c": 14.596, "beta": 91.76}, "sites": [["C", "2a", 0.0013, 0, 0.3001], ["C", "2a", 0.0307, 0.3644, 0.6295], ["C", "2a", 0.0731, 0.7737, 0.8175], ["C", "2a", 0.1041, 0.638, 0.7345], ["C", "2a", 0.1686, 0.3697, 0.5903], ["C", "2a", 0.2425, 0.6453, 0.6932], ["C", "2a", 0.256, 0.2539, 0.9749], ["C", "2a", 0.2727, 0.5119, 0.6215], ["C", "2a", 0.2805, 0.4201, 0.0467], ["C", "2a", 0.2836, 0.0402, 0.0155], ["C", "2a", 0.348, 0.2875, 0.8911], ["C", "2a", 0.3626, 0.7851, 0.7319], ["C", "2a", 0.4598, 0.5325, 0.3055], ["H", "2a", 0.0373, 0.2465, 0.9916], ["H", "2a", 0.0759, 0.163, 0.9031], ["H", "2a", 0.0756, 0.3839, 0.9175], ["H", "2a", 0.2126, 0.0133, 0.0617], ["H", "2a", 0.2148, 0.398, 0.0962], ["H", "2a", 0.2609, 0.5522, 0.0196], ["H", "2a", 0.2736, 0.9389, 0.9679], ["H", "2a", 0.3141, 0.197, 0.8429], ["H", "2a", 0.3378, 0.4274, 0.871], ["H", "2a", 0.3784, 0.4385, 0.2973], ["H", "2a", 0.3814, 0.4153, 0.0695], ["H", "2a", 0.382, 0.0342, 0.0424], ["H", "2a", 0.4386, 0.6277, 0.3536], ["H", "2a", 0.4503, 0.2593, 0.9062], ["H", "2a", 0.4735, 0.6065, 0.2495], ["O", "2a", 0.0532, 0.6788, 0.8907], ["O", "2a", 0.0729, 0.9608, 0.8055], ["O", "2a", 0.4059, 0.9188, 0.6703], ["O", "2a", 0.411, 0.7717, 0.8081], ["N", "2a", 0.0946, 0.2627, 0.9436], ["Cl", "2a", 0.1003, 0.6923, 0.4098], ["Cl", "2a", 0.1771, 0.0016, 0.2569], ["Cl", "2a", 0.2089, 0.2037, 0.5031], ["Cl", "2a", 0.4443, 0.5192, 0.572]]}}, "measured": ["Measured at 298 K: a = 9.019 Å, b = 6.508 Å, c = 14.596 Å and β = 91.76° (Li et al., Acta Crystallographica E, 2008; COD 2220264). The relaxed volume is 6.8% smaller. In the measured cell, the relaxed fractional coordinates put every atom but H within 0.21 Å of its measured place, and every H within 0.30 Å. A measured place of H is often rough, above all where it was found with X-rays, which hardly see H and put it too near the atom that it is bonded to."], "notes_on_the_results": {"notes": ["DFT reaches this structure both by itself and after a learned potential has taken the relaxation's first steps. No distortion of lower symmetry was looked for, except any that an order of spins or orbitals brings, so the crystal may be unstable against one.", "Its volume ends 7% smaller than in the measured structure from which it began. The calculation leaves out thermal and zero-point expansion.", "The strongest bonds, judged by their lengths, form separate C₉H₃O₄Cl₄ and C₄H₁₂N groups, and the shortest contact between those is H–O at 1.75 Å. Between atoms other than H it is O–N at 2.77 Å.", "No moments survive from a start with parallel spins.", "The band gap is indirect, from Γ to a point near k = (0.33, 0.42, 0.33). The least direct gap lies at a point near k = (0.47, 0.42, 0.37). Here k is in the reciprocal axes of the conventional cell."]}, "run_times": {"relaxation_and_ground_state": ["The learned potential PET-MAD, first guess at the structure, which DFT may not use (74 atoms): 36 s on 4 vCPUs (Intel Xeon).", "r²SCAN+rVV10 single point, 2 runs (74 atoms, 12 k-points, spin-polarised): 32 to 37 s each on 16 vCPUs (Intel Xeon).", "r²SCAN+rVV10 relaxation, 4 runs (74 atoms): from 11 s (12 k-points, 2 steps) to 1.7 min (12 k-points, 13 steps) on 16 vCPUs, summing to 3.5 min.", "r²SCAN+rVV10 single point with band energies, 2 runs (74 atoms, 12 k-points): 62 s (bands at 43 k-points) and 1.8 min (bands at 21 k-points) on 16 vCPUs (Intel Xeon).", "Together these used 2.0 vCPU-hours."]}}